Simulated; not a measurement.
{"formula": "SrZrCl6", "space_group": "R-3", "property": "refractive index and optical absorption", "method": {"name": "r²SCAN+rVV10 by independent particles, moved to HSE06's gap, without excitons, local fields, phonons or spin–orbit coupling", "program": "dft", "known_error": "In our tests on 54 crystals with direct gaps over 1.2 eV, it missed the refractive index measured below the gap by 3% on average, while Abbe numbers were about a quarter too high, and absorption near the edge was often only half the measured."}, "notes": ["The onsets rest on HSE06's gap, which is too narrow in such halides, and leave out excitons, which lower a real edge and so take back part of that error. In our tests on five, that gap lay from 1.5 eV under the measured edge of absorption to 0.3 above it.", "Coordinates of k are in the reciprocal axes of the conventional cell.", "The remaining notes are on the crystal's structure and ground state.", "The gap of a halide in r²SCAN+rVV10 is typically 25 to 35% too narrow, by our tests."], "values": {"refractive_index_at_long_wavelengths": 1.82, "electronic_permittivity": 3.33, "refractive_index_at_589_nm": 1.87, "birefringence_at_long_wavelengths": 0.001, "birefringence_at_589_nm": 0.001, "abbe_number": 26, "onset_of_direct_absorption_at_1_per_μm_eV": 5.01, "onset_above_band_gap_eV": 0.08, "onset_of_direct_absorption_at_10_per_μm_eV": 5.05, "direct_absorption_at_589_nm_per_μm": 0, "efficiency_of_an_ideal_solar_cell_0.5_μm_thick_by_direct_absorption_percent": 0.0}, "structure": {"cell": {"a": 6.51, "c": 18.296}, "sites": [["Sr", "3a", 0, 0, 0], ["Zr", "3b", 0, 0, 0.5], ["Cl", "18f", 0.0308, 0.3257, 0.4226]], "relaxed_in": "r²SCAN+rVV10", "starting_structure": "a calculated one from the Alexandria database"}, "ground_state": {"method": "r²SCAN+rVV10", "program": "dft", "energy_above_hull_meV_per_atom": 17, "magnetic_order": "none"}, "notes_on_the_results": {"notes": ["Every transition is moved up by 0.92 eV, which makes the least direct gap 5.01 eV, as in HSE06. The band gap in HSE06 is 4.93 eV, and without phonons nothing is absorbed between the two.", "The transition across r²SCAN+rVV10's least direct gap, at a point near k = (0.43, −0.19, 0.53), is weak: its Kane energy 2|p|²/m is 0.09 eV, as a mean over polarisations (0.11 across c and 0.04 along c). The first transition at that point whose mean Kane energy is 1 eV or more lies 0.63 eV higher. But absorption is strong just above that gap, so the transition across the least direct gap doesn't describe the edge.", "Up to 12 eV, the mean ε₂, smoothed by 0.1 eV, has peaks of 4.7 at 5.7 eV, 5.5 at 8.9 eV and 3.0 at 10.2 eV."]}, "run_times": {"this_property": ["HSE06 single point with band energies (8 atoms, 25 k-points, bands at 5 k-points): 15 s on 16 vCPUs (Intel Xeon).", "r²SCAN+rVV10 single point with independent-particle optics (8 atoms, 98 k-points, 83 bands, k·p interpolation between the k-points): 35 s on 4 vCPUs (Intel Xeon).", "r²SCAN+rVV10 single point with independent-particle optics (8 atoms, 98 k-points, 1 k-point for the optics, 30 empty bands): 26 s on 4 vCPUs (Intel Xeon).", "Together these used 8.1 vCPU-minutes."]}}